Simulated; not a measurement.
{"formula": "La2RuPt3P4", "space_group": "P-4m2", "property": "relaxed structure and formation energy", "method": {"name": "r²SCAN", "program": "dft", "known_error": "On compounds other than oxides and halides in our tests, it missed measured formation enthalpies by 0.06 eV per atom and volumes by 1.6% on average. Its competing phases and elements may have used any of our builds. Put on one zero, their energies agreed within 0.13 meV per atom in nine of ten, but about one magnetic run in fifty ended in another state."}, "notes": ["A learned potential took the relaxation's first steps, and DFT finished it. No distortion of lower symmetry was looked for, except any that an order of spins or orbitals brings, so the crystal may be unstable against one.", "The values with spin–orbit coupling rest on a further run, with no atom moved and the spins started along c. All the others leave it out.", "The hull is built from a list of measured and predicted phases of these elements, in the same method. Most of those were relaxed by a learned potential and then loosely by DFT, which in a few left the potential's cell as it was.", "In our tests the cohesive energies of 22 transition metals missed by 0.4 eV per atom on average, and a compound carries its elements' errors in proportion.", "The states at the Fermi level are averaged over about 0.1 eV.", "A label such as Pt1 counts that element's sites, in the structure's order.", "Our list of phases has no other structure of this formula, so none was compared.", "The magnetic orders were compared without spin–orbit coupling, which is strong on Ru, and can change which is lowest.", "r²SCAN can give a metal moments that are too large, or that the real one lacks, and can choose the wrong order."], "structure": {"cell": {"a": 4.263, "c": 9.719}, "sites": [["La", "2g", 0, 0.5, 0.2539], ["Ru", "1a", 0, 0, 0], ["Pt", "1b", 0.5, 0.5, 0], ["Pt", "2g", 0, 0.5, 0.6148], ["P", "1c", 0.5, 0.5, 0.5], ["P", "1d", 0, 0, 0.5], ["P", "2g", 0, 0.5, 0.8679]], "relaxed_in": "r²SCAN", "before_relaxation": {"source": "a calculated one from the Alexandria database", "space_group": "P-4m2", "cell": {"a": 4.254, "c": 9.83}, "sites": [["La", "2g", 0, 0.5, 0.2541], ["Ru", "1a", 0, 0, 0], ["Pt", "1b", 0.5, 0.5, 0], ["Pt", "2g", 0, 0.5, 0.6169], ["P", "1c", 0.5, 0.5, 0.5], ["P", "1d", 0, 0, 0.5], ["P", "2g", 0, 0.5, 0.8663]]}}, "values": {"formation_energy_eV_per_atom": -1.104, "energy_above_hull_meV_per_atom": 108, "cohesive_energy_eV_per_atom": 5.58, "band_gap_eV": 0.0, "states_at_fermi_level_per_eV_per_atom": 0.3, "unenhanced_sommerfeld_coefficient_mJ_per_K2_per_mol_of_atoms": 0.7, "density_g_per_cm3": 10.23, "volume_Å3_per_atom": 17.66, "magnetic_order": "antiferromagnetic", "kind_of_order_is_decided_in_this_method": true, "net_moment_μB_per_formula_unit": 0.0, "formation_energy_with_spin_orbit_eV_per_atom": -1.096, "band_gap_with_spin_orbit_eV": 0.0, "states_at_fermi_level_with_spin_orbit_per_eV_per_atom": 0.32, "dimensions_of_bonding": 3, "is_polar": false, "nearest_neighbours_Å": {"Pt–P": 2.41, "Ru–P": 2.49, "La–P": 3.2}, "neighbours": {"La": "8 P (4 at 3.20 and 4 at 3.24 Å), 2 Ru at 3.26 Å and 7 Pt (2 at 3.26, 4 at 3.27 and 1 at 3.51 Å) [1 more P at 3.75 Å]", "Ru": "4 P at 2.49 Å, 4 Pt at 3.01 Å and 4 La at 3.26 Å [RuP₄ tetrahedron, angles 105 to 118°]", "Pt1": "4 P at 2.49 Å, 4 Ru at 3.01 Å and 4 La at 3.26 Å [PtP₄ tetrahedron, angles 105 to 118°]", "Pt2": "5 P (4 at 2.41 and 1 at 2.46 Å) and 5 La (4 at 3.27 and 1 at 3.51 Å) [distorted PtP₅ square pyramid]", "P1 and P2": "4 Pt at 2.41 Å and 4 La at 3.20 Å", "P3": "3 Pt (1 at 2.46 and 2 at 2.49 Å), 2 Ru at 2.49 Å and 4 La at 3.24 Å"}, "shortest_distances_of_other_pairs_Å": {"Pt–Pt": 3.75}, "lowest_mixture_of_other_formulas": [{"formula": "La2Pt4P3", "space_group": "I-4m2", "share_of_atoms": 0.45, "formation_energy_eV_per_atom": -1.27, "structure_is_by_analogy": true}, {"formula": "LaRu2P2", "space_group": "I4/mmm", "share_of_atoms": 0.25, "formation_energy_eV_per_atom": -1.155, "structure_is_from": "the Materials Project"}, {"formula": "PtP2", "space_group": "Pa-3", "share_of_atoms": 0.15, "formation_energy_eV_per_atom": -0.794, "structure_is_from": "the Materials Project"}, {"formula": "LaPtP", "space_group": "P6_3/mmc", "share_of_atoms": 0.15, "formation_energy_eV_per_atom": -1.553, "structure_is_from": "the Materials Project"}], "energy_above_that_mixture_meV_per_atom": 108}, "notes_on_the_results": {"notes": ["Through its 8 P, La shares faces with 4 La and 5 Pt, edges with 4 La, 2 Ru and 2 Pt, and corners with 4 La, 4 Ru and 8 Pt. Through its 4 P, Ru shares edges with 4 La and 4 Pt, and corners with 8 La, 4 Ru (Ru–P–Ru 118°) and 4 Pt. Through its 4 P, Pt1 shares edges with 4 La and 4 Ru, and corners with 8 La and 8 Pt (Pt–P–Pt 118 to 121°). Through its 5 P, Pt2 shares faces with 5 La, edges with 4 Pt, and corners with 4 La, 2 Ru and 6 Pt (Pt–P–Pt 121 to 125°).", "The formation energy is relative to double hcp La, hcp Ru, fcc Pt and black P (measured enthalpies usually start from red P or else from white P, which lies higher).", "It has no gap, as the valence and conduction bands overlap, by at least 0.46 eV.", "With spin–orbit coupling it has no gap, as the valence and conduction bands overlap by at least 0.36 eV. Without it there is none, as they overlap by at least 0.46 eV. The two overlaps come from different k-points, so a change in them needn't all be the coupling's."]}, "run_times": {"relaxation_and_ground_state": ["The learned potential PET-MAD, first guess at the structure, which DFT may not use (10 atoms): 11 s on 4 vCPUs (Intel Xeon).", "r²SCAN single point, 8 runs: from 10 s (10 atoms, 192 k-points, light settings) to 74 s (10 atoms, 486 k-points, spin-polarised) on 4 vCPUs (Intel Xeon), summing to 4.5 min.", "r²SCAN single point, 5 runs (spin-polarised): from 14 s (20 atoms, 98 k-points, light settings) to 2.4 min (40 atoms, 64 k-points, light settings) on 16 vCPUs (Intel Xeon), summing to 4.1 min.", "r²SCAN relaxation, 5 runs (spin-polarised): from 12 s (10 atoms, 216 k-points, 6 steps) to 61 s (20 atoms, 256 k-points, 5 steps) on 16 vCPUs, summing to 3.4 min.", "r²SCAN single point, 2 runs (20 atoms, spin-polarised, light settings): 28 s (96 k-points) and 90 s (128 k-points) on 16 vCPUs.", "r²SCAN single point with band energies, 4 runs (20 atoms, 256 k-points, spin-polarised): from 62 s (bands at 21 k-points) to 3.8 min (bands at 235 k-points) on 16 vCPUs (Intel Xeon), summing to 8.1 min.", "r²SCAN single point with density of states (20 atoms, 75 k-points, 600-point k-mesh for the density of states, spin-polarised): 46 s on 16 vCPUs (Intel Xeon).", "r²SCAN+SOC single point with density of states (20 atoms, 75 k-points, 600-point k-mesh for the density of states): 94 s on 16 vCPUs (Intel Xeon).", "r²SCAN+SOC single point with band energies (20 atoms, 75 k-points, bands at 13 k-points): 68 s on 16 vCPUs (Intel Xeon).", "Together these used 5.9 vCPU-hours."]}}